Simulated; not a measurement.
{"formula": "Cu2MnO4", "space_group": "I4_1/amd", "property": "altermagnetism and spin splitting", "method": {"name": "r²SCAN+U (U = 3 eV on Cu and 1.7 eV on Mn)", "program": "dft", "known_error": "Its classing of a given order agreed with a second analysis for all 137 antiferromagnets in our tests, so it is as sure as the calculated order and structure."}, "notes": ["In the calculated order, spins are opposed in all of the Mn–Mn pairs at 3.80 Å and in none at 5.48 Å. The real crystal's pattern can be another.", "The remaining notes are on the crystal's structure and ground state.", "In our tests on oxides of divalent Mn or Ni, the gap in r²SCAN with a U was mostly too narrow, by up to 1.8 eV.", "r²SCAN+U can choose the wrong magnetic order, or give one to a crystal that really has none."], "structure": {"origin_choice": 2, "cell": {"a": 5.483, "c": 10.554}, "sites": [["Cu", "8c", 0, 0, 0], ["Mn", "4b", 0, 0.25, 0.375], ["O", "16h", 0, 0.0239, 0.7462]], "relaxed_in": "r²SCAN+U (U = 3 eV on Cu and 1.7 eV on Mn)", "starting_structure": "a calculated one from the Alexandria database"}, "values": {"is_altermagnet": false, "largest_spin_moment_within_a_sphere_μB": 3.75}, "ground_state": {"method": "r²SCAN+U", "program": "dft", "energy_above_hull_meV_per_atom": 244, "magnetic_order": "antiferromagnetic"}, "notes_on_the_results": {"notes": ["It isn't an altermagnet, since an inversion takes one spin's atoms to the other's, which makes the two spins' bands the same at every k-point. None of the orders that were searched is one."]}}